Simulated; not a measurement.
{"title": "the first reaction of F₂ near the Ge–Ge back bond of (*Ge)₂(*GeF)GeF, on Ge(100)-(2×1), with one F on each dimer atom", "sort": "an etchant's first reaction at a bond", "process": "chemical etching, by neutral molecules or atoms in a vacuum, with no ions, light or solvent", "equation": "the surface + F₂(g) → F (on a further Ge43 and a further Ge54) + F (on its neighbour Ge42), with the surface's Ge43–Ge54 parted", "notation": "A star marks an atom that is bound to the rest of the solid, a dot a dangling bond, and (g) one molecule or atom in the gas.", "surface": "Ge(100)-(2×1), with one F on each dimer atom. It was made from the H-ended face, with F in place of each H.", "molecules": ["F₂, fluorine"], "method": {"slab": "The slab was cut from the bulk crystal, with 7 atomic layers and an H-capped back. The lowest 2 layers and their H are held. For this record DFT relaxed all but the 32 held atoms of the slab's 80 (Ge₅₆H₁₆F₈), in a periodic cell of 11.31 by 11.31 Å at 90° (1.28 nm²) that is 27.5 Å high. The cell's sides and the held atoms' places were set beforehand, with our DFT code, another plane-wave PAW code.", "dft": "Plane-wave PAW DFT in VASP 6.6.1, with a cutoff of 500 eV, a 2×2 mesh of k-points shifted from Γ by 0.5 and 0.5 of a step, Gaussian smearing of 0.01 eV and a dipole correction. Each gas is one molecule in a box, at the same cutoff. The PAW datasets are VASP's F_GW_new, Ge_GW, Ge_d and H_GW, whose projectors are applied in real space on slabs. Of an element's two, the one with the d shell as valence is for its atoms in the bonds that the search named, those that leave, those bound to N, O or F before the step, and a gas's. Structures were converged on r²SCAN+rVV10's own forces, to 0.03 eV/Å unless a doubt says otherwise, by our optimiser, in which a learned potential only chooses the next point. Each energy is then a single point from a fresh start, with its total moment held at a whole number. Where a closed shell on a slab had orbitals that polarise easily, or a narrow gap, a start with opposed moments was tried too, and a triplet if that won, if the gap was narrow or, in r²SCAN+rVV10, if one atom had filled and empty levels close together. A molecule with a small gap was tried at other total moments. Other methods began from r²SCAN+rVV10's moments, and on a slab kept an open shell's total. The lowest state is given, and that search can miss a lower one. The values in HSE06-D3(BJ), rev-vdW-DF2 and RPBE are such single points on r²SCAN+rVV10's structures, and not those methods' own minima or saddles. RPBE has no dispersion term, so can put a state that dispersion binds, as it does a large adsorbed molecule, far too high. Short launches in RPBE start each run, seed its spins, and print the charges of r²SCAN+rVV10's orbitals, which they then hold still. Their energies and forces, of which VASP can warn, aren't used. HSE06's exact exchange is on VASP's coarser grid (PRECFOCK = Fast), which by an estimate puts about 1% of such cases off by 0.02 to 0.05 eV, or over 10% of a small value.", "search": "Paths were searched with the potential PET-MAD (PET-MAD-S 1.6, learned from r²SCAN without spin), with D3(BJ) added. From 5 choices of reacting atoms it relaxed 80 poses with the bonds half made, tried to climb from 16 of them to saddles, and drove the bonds from 10 other starts, and found 10 paths, repeats included. The choices were of these sorts: end on; side on. 2 of the lowest paths were then tried in DFT. The record gives one that runs downhill from the gas if there is one, and otherwise the lowest, preferring those without side reactions. Each saddle has a negative curvature in DFT, and was followed down on both sides. A lower path, or another reaction altogether, may exist. Any barrier between the gas and the path's start wasn't searched for in DFT. Beside those counts, a second search from 40 new starts, with another learned potential, offered DFT no further path. Paths that begin after some other reaction were refused.", "zero_point_terms": "They are harmonic, from the vibrations of 10 atoms at and around the reacting bonds, with all the others held. DFT's are from central differences of 0.03 Å, which soften the turning of an X–H, so that a free H₂'s or HF's reads up to about 200i cm⁻¹. "}, "known_errors": ["Where 17 saddles from the same search were set against experiments, mostly for small molecules on silicon and metals, r²SCAN+rVV10's energy from the gas was off by 0.38 eV on average (70% of their mean size), and too low in 16. Against seven measured activation energies of eliminations from silanes, halodisilanes and germanes in the gas, r²SCAN+rVV10 with zero-point terms was off by 0.18 eV on average (8%), and missed our mark on the changes between like reactions (0.28 eV off, or about 100% of their mean size). On those molecules ωB97M-V (7%) and CCSD(T) (5%) met our marks. The highest step of one atom's removal didn't predict the measured activation energies of eight whole etches of Si and SiO₂, and missed our mark. Three of those, all by halogens or their atoms, had a stage for which no path to a stable product was found, and the other five were off by 0.8 eV on average (about 80%). These checks, and any counts of repeated searches, are from calculations in our DFT code, another code. The quickest 26 of 28 steps that were searched afresh in both codes had the same sort of outcome, though in one a search found only a part of the path. Their r²SCAN+rVV10 barriers and other energies differed by a mean 0.018 eV (under 2%), and by at most 0.05 eV but for two reaction energies (0.13 and 0.28 eV), whose searches probably found different products. The other 2 weren't compared.", "In a random 44 steps with a whole barrier, a harder search from another seed moved that by a mean 0.04 eV (3%), and lowered no highest saddle by over 0.05 eV, but in two it found only a barrier 0.3 or 0.5 eV (5 or 48%) higher. Of eight with a partial or stray path, it lowered one by 1.05 eV (75% of those barriers' mean). Of 11 with no barrier, it gave a saddle in one. ", "Energies are electronic ones, extrapolated to no smearing, with no zero-point, thermal or entropy terms and no spin–orbit coupling. They hold for this slab and coverage, and the slab's size wasn't varied for this case.", "Only this bond was searched, so the etchant may react more easily at another. "], "doubts": ["Some of these results are doubtful; see the notes after them."], "reacting_bonds": {"mechanism_searched": "A search for the cleavage of just this bond found no path from the whole etchant and surface. So this one asked only for one F–F bond's parting beside it, and the equation tells what followed.", "how_the_search_began": "side on", "bonds_to_break": ["F81–F82"], "pairs_that_the_search_drew_together": ["Ge49–F81", "Ge42–F82"], "bonds_free_to_break_or_stay": ["Ge49–Ge42"]}, "outcome": "One saddle was found on the path.", "values": [{"quantity": "barrier", "definition": "The energy of the saddle less that of the path's start.", "eV": {"r²SCAN+rVV10": 0.05, "HSE06-D3(BJ)": 0.1, "rev-vdW-DF2": 0.01, "RPBE": 0.07}, "agreement": "The slab's 3 methods with dispersion span 0.09 eV.", "zero_point_term_to_add_eV": {"r²SCAN+rVV10": -0.02}}, {"quantity": "saddle's energy from the gas", "definition": "The energy of the saddle less that of the reactants apart. It's negative where the saddle lies below the gas's level.", "eV": {"r²SCAN+rVV10": -0.23, "HSE06-D3(BJ)": 0.07, "rev-vdW-DF2": -0.18, "RPBE": 0.25}, "agreement": "The slab's 3 methods with dispersion disagree on the sign, and span 0.30 eV, or 130% of r²SCAN+rVV10's value. RPBE, without dispersion, has the opposite sign to r²SCAN+rVV10.", "zero_point_term_to_add_eV": {"r²SCAN+rVV10": 0.0}}, {"quantity": "reverse barrier", "definition": "The energy of the saddle less that of the path's end.", "eV": {"r²SCAN+rVV10": 4.54, "HSE06-D3(BJ)": 4.47, "rev-vdW-DF2": 4.5, "RPBE": 4.3}, "agreement": "The slab's 3 methods with dispersion span 0.07 eV, or 2% of r²SCAN+rVV10's value.", "zero_point_term_to_add_eV": {"r²SCAN+rVV10": -0.02}}, {"quantity": "largest rise", "definition": "Each method's own largest rise from one state to a later one, between the reactants and the products, among the states that it calculated. In r²SCAN+rVV10 it's from the path's start to the saddle.", "eV": {"r²SCAN+rVV10": 0.05, "HSE06-D3(BJ)": 0.1, "rev-vdW-DF2": 0.01, "RPBE": 0.25}, "agreement": "The slab's 3 methods with dispersion span 0.09 eV.", "zero_point_term_to_add_eV": {"r²SCAN+rVV10": -0.02}}, {"quantity": "adsorption energy", "definition": "The energy of the path's start less that of the reactants apart. It's negative where the gas binds, before it reacts. Only places near the reacting sites were searched.", "eV": {"r²SCAN+rVV10": -0.27, "HSE06-D3(BJ)": -0.03, "rev-vdW-DF2": -0.19, "RPBE": 0.18}, "agreement": "The slab's 3 methods with dispersion agree on the sign, and span 0.24 eV, or 89% of r²SCAN+rVV10's value. RPBE, without dispersion, has the opposite sign to r²SCAN+rVV10.", "zero_point_term_to_add_eV": {"r²SCAN+rVV10": 0.03}}, {"quantity": "reaction energy", "definition": "The energy of the path's end less that of the reactants apart. It's negative where the step releases energy. The product is the minimum in which this path ends, and may not be the lowest.", "eV": {"r²SCAN+rVV10": -4.77, "HSE06-D3(BJ)": -4.39, "rev-vdW-DF2": -4.68, "RPBE": -4.05}, "agreement": "The slab's 3 methods with dispersion agree on the sign, and span 0.38 eV, or 8% of r²SCAN+rVV10's value. RPBE, without dispersion, has the same sign as r²SCAN+rVV10.", "zero_point_term_to_add_eV": {"r²SCAN+rVV10": 0.03}}], "rate_constants": {"about": "log₁₀ of rates in s⁻¹ over one saddle at one site, by harmonic transition-state theory. Each takes its method's energies, and r²SCAN+rVV10's quantum vibrations of the atoms that the zero-point terms cover, with those under 50 cm⁻¹ raised to that. The spread is that of the methods with dispersion. It isn't the whole error, since tunnelling, other paths, anharmonic motion and the other atoms' entropy are left out. None is given where a barrier is too low for the theory, or from a molecule that the method binds by under 3kT. They haven't been checked against measurements, and aren't rates of growth or etching.", "tables": [{"of": "From the gas over the saddle. It's for a free site and an ideal gas at 1 Torr, and holds while adsorbed molecules mostly desorb again. None is given where they would mostly fill the site.", "rates": [{"celsius": 25, "log10_per_second": {"r²SCAN+rVV10": null, "HSE06-D3(BJ)": 1.4, "rev-vdW-DF2": null, "RPBE": -1.6}}, {"celsius": 250, "log10_per_second": {"r²SCAN+rVV10": null, "HSE06-D3(BJ)": 2.2, "rev-vdW-DF2": 4.6, "RPBE": 0.5}}, {"celsius": 600, "log10_per_second": {"r²SCAN+rVV10": 4.5, "HSE06-D3(BJ)": 2.7, "rev-vdW-DF2": 4.2, "RPBE": 1.7}, "spread_in_decades": 1.8}]}, {"of": "Backwards from the path's end over the saddle. ", "rates": [{"celsius": 25, "log10_per_second": {"r²SCAN+rVV10": -63.5, "HSE06-D3(BJ)": -62.2, "rev-vdW-DF2": -62.8, "RPBE": -59.5}, "spread_in_decades": 1.3}, {"celsius": 250, "log10_per_second": {"r²SCAN+rVV10": -30.5, "HSE06-D3(BJ)": -29.8, "rev-vdW-DF2": -30.1, "RPBE": -28.2}, "spread_in_decades": 0.7}, {"celsius": 600, "log10_per_second": {"r²SCAN+rVV10": -13.0, "HSE06-D3(BJ)": -12.5, "rev-vdW-DF2": -12.7, "RPBE": -11.6}, "spread_in_decades": 0.5}]}]}, "notes": ["In the potential, 10 of the 10 paths that were found reached the product with no saddle."], "states": {"about": "All of these are r²SCAN+rVV10's, unless a key names another method. An atom's number is its place in the cell, and a bonded neighbour is any atom within about 1.3 times the sum of the covalent radii, which at a saddle can be a mere contact. Energies count from the surface before the step, with any arriving gas far away. An imaginary wavenumber is from DFT's curvature along a direction that the optimiser's model gave, so its size is roughly a lower limit. A slab's gap and edges are those of the whole thin slab at its k-points, surface states and underside included, so they aren't the material's own. Those points omit Γ, so they can overstate even the slab's gap, and serve only to compare states. Where a molecule has no bound empty level, its LUMO is a state of its box. The dipole is the whole cell's, and is positive where its positive end is on top. Bader's charges are left out where their basins were doubtful, and on a slab with covalent bonds between like atoms, where their signs can mislead. Hirshfeld's are on another scale, and are usually several times smaller. ", "in_order": [{"state": "the surface before the step", "is": "a minimum", "lengths_Å": {"Ge49–Ge42": 2.44}, "bonded_neighbours_Å": {"Ge42": "Ge49 2.44, Ge50 2.44, Ge34 2.46, Ge37 2.46", "Ge49": "F73 1.74, Ge41 2.44, Ge42 2.44, Ge52 2.52"}, "hirshfeld_charges_e": {"Ge42": 0.0, "Ge49": 0.21}, "gap_eV": {"r²SCAN+rVV10": 1.36, "HSE06-D3(BJ)": 1.75}, "band_edges_from_the_vacuum_eV": {"r²SCAN+rVV10": {"highest_filled": -7.3, "lowest_empty": -5.94}, "HSE06-D3(BJ)": {"highest_filled": -7.6, "lowest_empty": -5.85}}, "dipole_e_Å": -1.77}, {"state": "the arriving gas", "is": "a molecule of F₂", "lengths_Å": {"F81–F82": 1.4}, "bonded_neighbours_Å": {"F81": "F82 1.40", "F82": "F81 1.40"}, "hirshfeld_charges_e": {"F81": 0.0, "F82": 0.0}, "homo_lumo_gap_eV": {"r²SCAN+rVV10": 4.66, "HSE06-D3(BJ)": 7.13}}, {"state": "the path's start", "is": "a minimum", "energy_eV": -0.27, "lengths_Å": {"F81–F82": 1.42, "Ge49–F81": 3.93, "Ge42–F82": 3.33, "Ge49–Ge42": 2.44}, "bonded_neighbours_Å": {"Ge42": "Ge49 2.44, Ge50 2.44, Ge34 2.47, Ge37 2.47", "Ge49": "F73 1.74, Ge42 2.44, Ge41 2.44, Ge52 2.52", "F81": "F82 1.42", "F82": "F81 1.42"}, "hirshfeld_charges_e": {"Ge42": -0.01, "Ge49": 0.21, "F81": 0.02, "F82": 0.02}, "gap_eV": {"r²SCAN+rVV10": 1.11, "HSE06-D3(BJ)": 1.75}, "dipole_e_Å": -1.76}, {"state": "the saddle", "is": "a saddle", "energy_eV": -0.23, "lengths_Å": {"F81–F82": 1.44, "Ge49–F81": 3.77, "Ge42–F82": 3.24, "Ge49–Ge42": 2.44}, "bonded_neighbours_Å": {"Ge42": "Ge49 2.44, Ge50 2.45, Ge37 2.47, Ge34 2.47", "Ge49": "F73 1.74, Ge42 2.44, Ge41 2.44, Ge52 2.52", "F81": "F82 1.44", "F82": "F81 1.44"}, "hirshfeld_charges_e": {"Ge42": -0.01, "Ge49": 0.21, "F81": 0.01, "F82": 0.02}, "gap_eV": {"r²SCAN+rVV10": 0.51, "HSE06-D3(BJ)": 1.47}, "dipole_e_Å": -1.78}, {"state": "the path's end", "is": "a minimum", "energy_eV": -4.77, "lengths_Å": {"F81–F82": 2.64, "Ge49–F81": 4.95, "Ge42–F82": 1.82, "Ge49–Ge42": 2.45}, "bonded_neighbours_Å": {"Ge42": "F82 1.82, Ge50 2.44, Ge49 2.45, Ge34 2.48, Ge37 2.86", "Ge49": "F73 1.74, Ge42 2.45, Ge41 2.45, Ge52 2.52", "F81": "Ge54 1.87, Ge43 1.96", "F82": "Ge42 1.82"}, "hirshfeld_charges_e": {"Ge42": 0.13, "Ge49": 0.21, "F81": -0.13, "F82": -0.25}, "gap_eV": {"r²SCAN+rVV10": 1.26, "HSE06-D3(BJ)": 1.6}, "dipole_e_Å": -1.79, "other_bonds_since_the_reactants": "Ge43–F81 and Ge54–F81 formed, and Ge43–Ge54 parted"}]}, "structures": {"about": "Positions in Å of the reacting groups and the atoms that hold them, with the vacuum along +z. The minima and saddles are r²SCAN+rVV10's. The slab is periodic in its plane, so two bonded atoms may be printed a cell apart.", "the path's start": "Ge34 5.66 8.48 12.71; Ge37 8.48 5.66 12.50; Ge41 4.30 4.19 14.03; Ge42 7.13 7.02 14.06; Ge43 4.19 9.94 14.05; Ge49 6.18 5.13 15.28; Ge50 9.05 7.96 15.25; Ge52 7.97 3.35 15.26; Ge54 2.28 9.01 15.25; F73 5.75 5.53 16.91; F81 4.95 8.47 16.94; F82 6.37 8.50 16.94", "the saddle": "Ge34 5.66 8.49 12.72; Ge37 8.48 5.66 12.50; Ge41 4.30 4.20 14.02; Ge42 7.14 7.03 14.06; Ge43 4.19 9.94 14.07; Ge49 6.18 5.14 15.27; Ge50 9.06 7.94 15.27; Ge52 7.96 3.35 15.26; Ge54 2.26 9.01 15.28; F73 5.73 5.56 16.89; F81 5.13 8.59 16.39; F82 6.50 8.55 16.85", "the path's end": "Ge34 5.73 8.44 12.68; Ge37 8.30 5.82 12.66; Ge41 4.33 4.22 14.03; Ge42 6.86 7.35 14.60; Ge43 4.44 10.16 13.86; Ge49 6.16 5.13 15.38; Ge50 9.08 7.98 15.38; Ge52 8.01 3.42 15.28; Ge54 1.70 8.89 15.60; F73 5.60 5.20 17.03; F81 3.51 9.31 15.37; F82 5.98 8.47 15.73"}, "notes_on_the_results": {"doubts": ["By the path's end, Ge43–Ge54 parted too. The search didn't ask for that, and the energies include it."]}, "run_times": ["r²SCAN+rVV10 relaxation in VASP, with the learned potential PET-MAD choosing the steps (80 atoms): 1,267 s on 16 vCPUs (AMD EPYC).", "r²SCAN+rVV10 single point in VASP, after a rough start in RPBE, 11 runs (80 to 82 atoms): 355 to 976 s each on 32 vCPUs (AMD EPYC, Intel Xeon).", "search for the step's paths with the learned potential PET-MAD and D3(BJ), 2 runs (82 atoms): 617 to 5,570 s each on 16 vCPUs (AMD EPYC, Intel Xeon).", "starts for a second search with the learned potential PET-MAD and D3(BJ), 2 runs (82 atoms): 183 to 398 s each on 8 vCPUs (AMD EPYC, Intel Xeon).", "searches for saddles and their ends with a learned potential, and not DFT, 2 runs (82 atoms): 96 to 141 s each on one shared H100.", "r²SCAN+rVV10 relaxation in VASP, with the learned potential PET-MAD choosing the steps, 7 runs (80 to 82 atoms): 648 to 1,985 s each on 32 vCPUs (AMD EPYC, Intel Xeon).", "r²SCAN+rVV10 relaxation of a molecule in VASP, with the learned potential PET-MAD choosing the steps (2 atoms): 123 s on 8 vCPUs (AMD EPYC).", "r²SCAN+rVV10 single point of a molecule in VASP, after a rough start in RPBE (2 atoms): 95 s on 8 vCPUs (AMD EPYC).", "r²SCAN+rVV10 search for saddles and their ends in VASP, with the learned potential PET-MAD choosing the steps, 2 runs (82 atoms): 32,007 to 40,850 s each on 32 vCPUs (AMD EPYC, Intel Xeon).", "search for the lowest product with the learned potential PET-MAD and D3(BJ) (82 atoms): 206 s on 16 vCPUs (AMD EPYC).", "rev-vdW-DF2 single point of a molecule in VASP, after a rough start in RPBE (2 atoms): 82 s on 8 vCPUs (AMD EPYC).", "RPBE single point of a molecule in VASP, after a rough start in RPBE (2 atoms): 48 s on 8 vCPUs (AMD EPYC).", "HSE06-D3(BJ) single point of a molecule in VASP, after a rough start in RPBE (2 atoms): 30 s on 8 vCPUs (AMD EPYC).", "rev-vdW-DF2 single point in VASP, after a rough start in RPBE, 6 runs (80 to 82 atoms): 229 to 7,451 s each on 16 vCPUs (AMD EPYC, Intel Xeon).", "RPBE single point in VASP, after a rough start in RPBE, 6 runs (80 to 82 atoms): 288 to 4,427 s each on 16 vCPUs (AMD EPYC, Intel Xeon).", "HSE06-D3(BJ) single point in VASP, after a rough start in RPBE, 6 runs (80 to 82 atoms): 1,551 to 2,578 s each on 32 vCPUs (AMD EPYC).", "r²SCAN+rVV10 force constants by finite differences in VASP, 6 runs (80 to 82 atoms): 6,086 to 10,782 s each on 32 vCPUs (AMD EPYC, Intel Xeon).", "r²SCAN+rVV10 force constants by finite differences in VASP (2 atoms): 323 s on 8 vCPUs (AMD EPYC).", "search for open lines to the bond with the learned potential PET-MAD and D3(BJ) (82 atoms): 393 s on 16 vCPUs (AMD EPYC).", "r²SCAN+rVV10 search for a direct attack in VASP, with the learned potential PET-MAD choosing the steps (82 atoms): 5,764 s on 32 vCPUs (AMD EPYC).", "search for an intact product with the learned potential PET-MAD and D3(BJ) (82 atoms): 235 s on 16 vCPUs (AMD EPYC)."]}